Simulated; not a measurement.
{"title": "Selective deposition: Mo(CO)₆ [hexacarbonylmolybdenum] on a layer of the inhibitor nPrCOOH [butanoic acid] on amorphous Si₃N₄ with 4.3 NH₂ and 4.3 NH per nm²", "layer": {"each_molecule_binds_by": "nPrCOOH + NH₂* → C₄H₇O₂* + NH₃", "molecules_in_the_full_cell": 5, "molecules_per_nm2": 4.3, "note": "The layer is taken as given here, whether or not it would form and last at a process's temperature."}, "notation": "A star marks what is bound to the surface, and an inhibitor's group is written as its formula in square brackets.", "series": [{"series": "Selective deposition: Mo(CO)₆ [hexacarbonylmolybdenum] on a layer of nPrCOOH [butanoic acid] on each surface", "what_changes": "the surface"}, {"series": "Selective deposition: each precursor on a layer of nPrCOOH [butanoic acid] on amorphous Si₃N₄ with 4.3 NH₂ and 4.3 NH per nm²", "what_changes": "the precursor"}, {"series": "Selective deposition: Mo(CO)₆ [hexacarbonylmolybdenum] on a layer of each inhibitor on amorphous Si₃N₄ with 4.3 NH₂ and 4.3 NH per nm²", "what_changes": "the inhibitor"}], "method": {"slab": "The slab was cut from a glass that learned NEP potentials quenched from the melt, and that r²SCAN+rVV10 relaxed to zero stress. Its lower part is held, and the cut bonds there are capped with H. The learned PET-MAD-S 1.6 annealed both the glass and the slab's top, and r²SCAN+rVV10 then chose among several forms. Learned potentials proposed the layer's packing. For this record DFT relaxed all but the 39 held atoms of the slab's 155 (Si₃₁C₂₀H₅₃N₄₁O₁₀), in a periodic cell of 10.73 by 10.87 Å at 87° (1.16 nm²) that is 32.5 Å high. Those atoms and that height are the full layer's.", "dft": "Plane-wave PAW DFT, with a cutoff of 540 eV (around which the plane waves fade out), the Γ point alone, Gaussian smearing of 0.01 eV and a dipole correction. Each gas is one molecule in a box, at the same cutoff. Structures were converged on r²SCAN+rVV10's own forces, to 0.05 eV/Å, or at worst 0.1, unless a doubt says otherwise, by our optimiser, in which a learned potential only chooses the next point. Each energy is then a single point with a search for lower electronic states, magnetic ones included. The values in HSE06-D3(BJ), optB88-vdW, rev-vdW-DF2 and ωB97M-V are such single points on r²SCAN+rVV10's structures, and not those methods' own minima or saddles.", "search": "The structures were proposed by the potential PET-MAD (PET-MAD-S 1.6, learned from r²SCAN without spin), with D3(BJ) added. For binding, the whole precursor was dropped on the layer from up to 32 starts, and the lowest were briefly annealed with the layer. A reaction's own start counts as bound too, unless the potential's way in to it has a hump that would hinder it. A lower start behind such a hump is noted, or listed as a reaction if it binds by over 1.8 eV. Each search's energies count from the lowest, in DFT, of a few forms of the layer alone, among them any lower one that it had itself made. These reactions were searched, unless a note says otherwise: the sort that is fastest on the clean face and up to two others, at the roomiest places that the layer leaves, and the likeliest of a few sorts of attack on the inhibitor. For each, the precursor was lowered into the layer from up to 32 starts, held with its bonds half made, and annealed. The lowest structures were climbed to saddles, or scanned along those bonds. Where the top was low, the precursor was also drawn back out by stages, to look for a higher point on its way in. DFT then converged the best path's top and its products, but didn't follow the path between them. A saddle has a negative curvature in DFT along the reacting bonds, and may have soft unstable motions besides. Where none was reached, the top is a structure that springs held, without the springs' energy, which can lie above or below the true saddle. Where the way in has a top too, the values are for the one whose free energy at 500 K is estimated to be higher, and each rate takes whichever is higher by its own method and temperature. A second learned potential also annealed some of the best structures, and its structure is used where DFT found that clearly lower. A lower pose or path, or another reaction altogether, may exist.", "states": "All of these are r²SCAN+rVV10's, unless a key names another method. An atom's number is its place in the cell, and a bonded neighbour is any atom within about 1.3 times the sum of the covalent radii, which at a saddle can be a mere contact. Energies count from the surface before the step, with any arriving gas far away. A slab's gap and edges are those of the whole thin slab at its k-points, surface states and underside included, so they aren't the material's own. The dipole is the whole cell's, and is positive where its positive end is on top. The room above a site is the mean distance to the inhibitors' nearest heavy atom from points 1.5, 3 and 4.5 Å above it, each counted up to 6 Å. Positions are those of the precursor and the atoms that hold it, with the vacuum along +z.", "rates": "Rates are by transition-state theory, from each named method's energies on r²SCAN+rVV10's structures, with a value for each temperature. The spread is the range of the methods' logarithms. rev-vdW-DF2 and optB88-vdW are close kin, so their agreement shows little. Gases are ideal, with their translation, rigid rotation, symmetry number and spin. Calculated vibrations are r²SCAN+rVV10's harmonic ones, of the whole molecule and of the surface's light atoms that it engages. A small imaginary one counts as real, and any under 50 cm⁻¹ is raised to that. Estimated vibrations come from a rule of ours, which turns a gas's rigid motions into soft vibrations and is fitted to calculated ones, so their prefactors are only typical ones. On 919 calculated states, most of them outside that fit, it misses the free energy's thermal part by 12% on average (about 13-fold in a rate at 280 °C), and by far more with bulky ligands, so it's shifted to match a like calculated state where there is one. For a bulky precursor that is bonded or reacting on an insulator's layer, that shift instead comes from fits of ours to how tightly its structure is held, made on about 4,000 calculated states. With each face left out in turn, they miss those states' thermal part by 5% on average (about threefold in a rate at 250 °C). They're less sure in the most crowded states, and at a top that is no saddle. Every site is taken to cover 0.2 nm², to match the calculated one, to ignore its neighbours and to trap each molecule that strikes it while it's empty. Desorption follows from that by detailed balance. “At once” marks a constant over kT/h, about 10¹³ s⁻¹, where this theory fails and no spread is given. A reaction's rate is how fast an unreacted site is converted for good, if that were its only reaction. A product can fall back until its by-product leaves, or until a further step uses it up, which is assumed to take a second. Only the time that a site spends unreacted is counted, so a rate can exceed that step's. The rate includes the wait for a molecule, so it can't exceed the collisions, and methods that all reach that limit may still differ on the barrier. Tunnelling, other conformers and a weakly bound molecule's free gliding are left out, so the spread isn't the whole error. These are single steps on an ideal face, and not rates of growth."}, "known_errors": ["This method's transition states missed our check against measurements: r²SCAN+rVV10 put 18 of 19, mostly of small molecules on silicon and metals, lower against the gas than experiments do, and was off by 0.38 eV on average (76% of their mean size, or 3.7 decades in a rate at 250 °C), and rev-vdW-DF2 by 0.30 eV (59%). A second check judged r²SCAN+rVV10's mean errors by pass marks that we fixed beforehand. Its measurements are mostly of small molecules, and its desorptions mostly of weakly bound ones, near 200 K. The 55 free-energy barriers to desorption from metals were 22% off, mostly too high, which passes, but is no better than guessing one value for all (rev-vdW-DF2 was 30% off, mostly too low, and misses). Without Au and Ag r²SCAN+rVV10's error is 32%, which would miss. The 31 on bare oxides and graphite were 18% off, which passes (rev-vdW-DF2 was 29% off, and misses). The 20 prefactors of desorption were 1.5 decades off, mostly too high, which only just passes, but is no better than guessing one value for all. The 16 free-energy barriers to a first reaction on metals were 26% off, mostly too low, which misses (rev-vdW-DF2 was 26% off, mostly too low, and misses). The 14 free-energy barriers to a layer's decomposition on metals were 51% off, mostly too high, which misses, and is no better than guessing one value for all (rev-vdW-DF2 was 50% off, and misses). The worst was four times too high, in a perfect layer that left its fragments no free site, and 3 more layers gave no value. The 10 chances that a precursor reacts at a collision were 4.2 decades off, too high in 8, which misses, and is no better than guessing one value for all (rev-vdW-DF2 was 4.0 decades off, too high in 8, and misses). About half of those references are our estimates from the dose that saturates a face, whereas the calculation is for its best site. The 12 chances that H₂ or CH₄ reacts at a collision with a metal were 1.6 decades off, too high in 12, which passes (rev-vdW-DF2 was 1.0 decades off, too high in 10, and passes). The 43 full layers' densities were 27% off, which misses. On metals the outcome was right for 42 of 43 molecules that react on heating, and 18 of 27 that leave whole, which misses. Another 5 of its slowest cases hadn't ended. No rate was checked for a precursor of Mo, Ru or Hf, on a native oxide, or for any precursor on a layer.", "The layer is one packing in a small periodic cell, on an ideal slab, and a missing molecule repeats in every cell. A real layer has a range of gaps, and boundaries and dirt, and can spread aside to make room. A co-reactant can also change it, as by hydrolysing a silane's remaining ligands. So these numbers don't say whether a real film grows. No barrier in a layer has been checked against a measurement.", "Forty cases on layers were searched again, from another seed and with twice the effort. In r²SCAN+rVV10, 76 bound states moved by 0.06 eV on average (5% of the binding), and three were lower by 0.2 to 0.9 eV. 126 reactions' tops moved by 0.15 eV (13% of their mean distance from the gas's level): 12 were lower by 0.2 to 1.3 eV, and 14 higher by 0.2 to 1.0. So the fastest rate at 250 °C moved over a hundredfold on 17 of 75 faces. Both searches share their potentials and their rules for sites, and can miss the same path.", "Outside the rates, energies are electronic ones, extrapolated to no smearing, with no zero-point, thermal or entropy terms and no spin–orbit coupling. They hold for this slab and coverage, and the slab's size wasn't varied for this case.", "These are calculated steps on ideal slabs, and no forecast of whether or where a film grows, even where the methods agree. A rule that we built on such steps called 22 of 50 published cases of selective deposition rightly (44%), where always saying “no selectivity” gets 25.", "The Si₃N₄ slab isn't in its lowest form. The values here count from the slab as it was prepared, unless they say otherwise."], "doubts": ["This is one patch of 1.2 nm² of one glass, whose sites differ from each other and from other patches'. Its top has tetrahedra that share an edge, which may be unusually reactive."], "on_the_full_layer": {"the_layer_alone": {"room_above_the_roomiest_site_Å": 2.7, "gap_eV": {"r²SCAN+rVV10": 3.95, "HSE06-D3(BJ)": 4.95}, "band_edges_from_the_vacuum_eV": {"r²SCAN+rVV10": {"highest_filled": -5.12, "lowest_empty": -1.17}, "HSE06-D3(BJ)": {"highest_filled": -5.76, "lowest_empty": -0.81}}, "dipole_e_Å": 0.1}, "binding": {"value": {"quantity": "adsorption energy of the whole precursor, which is negative where it binds", "eV": {"r²SCAN+rVV10": -0.51, "HSE06-D3(BJ)": -0.53, "optB88-vdW": -0.67, "rev-vdW-DF2": -0.39, "ωB97M-V": -0.58}, "agreement": "The slab's 5 methods with dispersion agree on the sign, and span 0.28 eV, or 55% of r²SCAN+rVV10's value."}, "held_by": "no bond or hydrogen bond, going by distances", "shortest_distances_Å": {"its O to an inhibitor's H": 2.45}, "height_of_its_Mo_above_the_undisturbed_layer's_highest_heavy_atom_Å": 1.2, "bader_charge_of_the_bound_molecule_e": -0.02}, "reactions": [{"sort": "loss of its CO to the gas", "equation": "Mo(CO)₆ → Mo(CO)₅* + CO"}, {"sort": "a reaction in which the face's Si–N bond parts", "equation": "Mo(CO)₆ → MoC₆O₆(NH₂)*, with what it took from the face in brackets", "outcome": "DFT converged a saddle. On the way in between the inhibitors, the potential found no hump that lay above both its own top of the reaction and a level 1.1 eV under the gas.", "doubts": ["Some of these results are doubtful; see the notes after them."], "values": [{"quantity": "energy of the saddle, from the layer and the gas apart", "eV": {"r²SCAN+rVV10": 1.77, "HSE06-D3(BJ)": 1.9, "optB88-vdW": 1.77, "rev-vdW-DF2": 2.01, "ωB97M-V": 1.96}, "agreement": "The slab's 5 methods with dispersion agree on the sign, and span 0.24 eV, or 14% of r²SCAN+rVV10's value."}, {"quantity": "barrier, from the bound precursor to the saddle", "eV": {"r²SCAN+rVV10": 2.28, "HSE06-D3(BJ)": 2.42, "optB88-vdW": 2.43, "rev-vdW-DF2": 2.4, "ωB97M-V": 2.54}, "agreement": "The slab's 5 methods with dispersion span 0.26 eV, or 11% of r²SCAN+rVV10's value."}, {"quantity": "that top less the same reaction's on the clean face, each from its own reactants apart, in its own cell and at its own best site, which needn't be the same one", "eV": {"r²SCAN+rVV10": 0.77, "HSE06-D3(BJ)": 1.02, "optB88-vdW": 0.86, "rev-vdW-DF2": 0.97, "ωB97M-V": 0.79}, "agreement": "The slab's 5 methods with dispersion agree on the sign, and span 0.25 eV, or 32% of r²SCAN+rVV10's value."}, {"quantity": "reaction energy with all the products on the surface, from the layer and the gas apart", "eV": {"r²SCAN+rVV10": 0.58, "HSE06-D3(BJ)": 0.64, "optB88-vdW": 0.58, "rev-vdW-DF2": 0.88, "ωB97M-V": 0.74}, "agreement": "The slab's 5 methods with dispersion agree on the sign, and span 0.30 eV, or 52% of r²SCAN+rVV10's value."}], "states": [{"state": "the reaction's top", "energy_eV": 1.77, "lengths_Å": {"O160–Si59": 2.08, "C159–N72": 1.46, "Si59–N72": 2.03}, "height_of_its_Mo_above_the_undisturbed_layer's_highest_heavy_atom_Å": -1.8, "bonded_neighbours_Å": {"Si59": "N55 1.72, N50 1.72, N49 1.77, N72 2.03, O160 2.08, Si69 2.53", "N72": "H90 1.02, C159 1.46, Si69 1.84, Si59 2.03", "C159": "O160 1.26, N72 1.46, Mo156 2.25", "O160": "C159 1.26, Si59 2.08"}, "bader_charges_e": {"Si59": 3.16, "N72": -1.62, "C159": 0.94, "O160": -1.29}, "gap_eV": {"r²SCAN+rVV10": 2.74, "HSE06-D3(BJ)": 3.44}, "dipole_e_Å": -0.4}, {"state": "the products on the surface", "energy_eV": 0.58, "lengths_Å": {"O160–Si59": 1.69, "C159–N72": 1.33, "Si59–N72": 3.0}, "height_of_its_Mo_above_the_undisturbed_layer's_highest_heavy_atom_Å": -1.5, "bonded_neighbours_Å": {"Si59": "N55 1.69, N50 1.70, N49 1.72, O160 1.69", "N72": "H90 1.01, C159 1.33, Si69 1.80", "C159": "O160 1.33, N72 1.33, Mo156 2.31", "O160": "C159 1.33, Si59 1.69"}, "bader_charges_e": {"Si59": 3.23, "N72": -1.6, "C159": 1.04, "O160": -1.44}, "gap_eV": {"r²SCAN+rVV10": 3.04, "HSE06-D3(BJ)": 3.77}, "dipole_e_Å": -0.69}], "notes_on_the_results": {"doubts": ["Its saddle wasn't followed down to the reactants and the products."]}}, {"sort": "an attack at a lone pair of the inhibitor's O", "equation": "[C₄H₇O₂]* + Mo(CO)₆ → [C₄H₇O₂]Mo(CO)₅* + CO", "outcome": "DFT converged a saddle, which in the learned potential leads from the whole precursor to the products. On the way in between the inhibitors, the potential found no hump that lay above both its own top of the reaction and a level 1.1 eV under the gas.", "doubts": ["Its by-product was started where a simple model of dispersion holds it well, so it may bind more strongly elsewhere on the surface."], "values": [{"quantity": "energy of the saddle, from the layer and the gas apart", "eV": {"r²SCAN+rVV10": 0.88, "HSE06-D3(BJ)": 0.89, "optB88-vdW": 0.64, "rev-vdW-DF2": 1.04, "ωB97M-V": 0.77}, "agreement": "The slab's 5 methods with dispersion agree on the sign, and span 0.40 eV, or 45% of r²SCAN+rVV10's value."}, {"quantity": "barrier, from the bound precursor to the saddle", "eV": {"r²SCAN+rVV10": 1.39, "HSE06-D3(BJ)": 1.42, "optB88-vdW": 1.3, "rev-vdW-DF2": 1.44, "ωB97M-V": 1.35}, "agreement": "The slab's 5 methods with dispersion span 0.14 eV, or 10% of r²SCAN+rVV10's value."}, {"quantity": "reaction energy with all the products on the surface, from the layer and the gas apart", "eV": {"r²SCAN+rVV10": 0.23, "HSE06-D3(BJ)": 0.29, "optB88-vdW": 0.03, "rev-vdW-DF2": 0.45, "ωB97M-V": 0.06}, "agreement": "The slab's 5 methods with dispersion agree on the sign, and span 0.42 eV, or 183% of r²SCAN+rVV10's value."}, {"quantity": "reaction energy with its last product in the gas, from the layer and the gas apart", "eV": {"r²SCAN+rVV10": 0.36, "HSE06-D3(BJ)": 0.42, "optB88-vdW": 0.2, "rev-vdW-DF2": 0.56, "ωB97M-V": 0.19}, "agreement": "The slab's 5 methods with dispersion agree on the sign, and span 0.37 eV, or 103% of r²SCAN+rVV10's value."}], "states": [{"state": "the reaction's top", "energy_eV": 0.88, "lengths_Å": {"Mo156–O109": 2.8, "Mo156–C157": 2.98}, "height_of_its_Mo_above_the_undisturbed_layer's_highest_heavy_atom_Å": -0.7, "bonded_neighbours_Å": {"O109": "C107 1.22", "Mo156": "C167 1.92, C165 2.02, C163 2.04, C161 2.05, C159 2.06", "C157": "O158 1.13"}, "bader_charges_e": {"O109": -1.25, "Mo156": 1.46, "C157": 1.15}, "gap_eV": {"r²SCAN+rVV10": 2.29, "HSE06-D3(BJ)": 3.3}, "dipole_e_Å": -0.29}, {"state": "the products on the surface", "energy_eV": 0.23, "lengths_Å": {"Mo156–O109": 2.27, "Mo156–C157": 4.59}, "height_of_its_Mo_above_the_undisturbed_layer's_highest_heavy_atom_Å": -1.4, "bonded_neighbours_Å": {"O109": "C107 1.23, Mo156 2.27", "Mo156": "C167 1.95, C165 2.02, C163 2.04, C161 2.05, C159 2.05, O109 2.27", "C157": "O158 1.13"}, "bader_charges_e": {"O109": -1.27, "Mo156": 1.49, "C157": 1.21}, "gap_eV": {"r²SCAN+rVV10": 2.97, "HSE06-D3(BJ)": 3.7}, "dipole_e_Å": -0.44}, {"state": "the surface without what leaves", "energy_eV": 0.36, "lengths_Å": {"Mo156–O109": 2.28}, "height_of_its_Mo_above_the_undisturbed_layer's_highest_heavy_atom_Å": -1.4, "bonded_neighbours_Å": {"O109": "C107 1.23, Mo156 2.28", "Mo156": "C167 1.95, C165 2.02, C163 2.04, C161 2.05, C159 2.05, O109 2.28"}, "bader_charges_e": {"O109": -1.27, "Mo156": 1.49}, "gap_eV": {"r²SCAN+rVV10": 2.96, "HSE06-D3(BJ)": 3.69}, "dipole_e_Å": -0.44}], "positions_Å": {"the reaction's top": "C107 7.11 7.34 15.18; O109 8.09 7.78 15.76; Mo156 8.85 9.02 18.15; C157 7.09 6.71 18.82; O158 6.50 6.42 19.74; C159 7.07 9.76 18.88; O160 6.15 10.24 19.35; C161 8.86 10.27 16.53; O162 9.06 11.03 15.70; C163 9.27 7.95 19.85; O164 9.63 7.47 20.82; C165 10.72 8.50 17.55; O166 11.83 8.35 17.30; C167 9.69 10.46 19.11; O168 10.20 11.33 19.68"}}], "rates": {"celsius": [150, 250, 350], "gas_pressure_Pa": 10, "log10_collisions_with_a_site_per_second": [4.2, 4.2, 4.1], "the_whole_molecule": {"vibrations": "estimated", "entropy_of_adsorption_J_per_mol_K_at_250_C_and_1_bar": -162, "desorption": {"log10_prefactor_per_second_at_250_C": 16.4, "arrhenius_activation_energy_eV_at_250_C": {"r²SCAN+rVV10": 0.4, "optB88-vdW": 0.55, "HSE06-D3(BJ)": 0.41, "ωB97M-V": 0.47}, "log10_rate_constant_per_second": {"r²SCAN+rVV10": [11.6, 12.6, "at once"], "rev-vdW-DF2": ["at once", "at once", "at once"], "optB88-vdW": [9.8, 11.1, 11.9], "HSE06-D3(BJ)": [11.5, 12.5, 13.1], "ωB97M-V": [10.8, 11.9, 12.6]}}, "log10_share_of_sites_taken_if_it_did_not_react": {"r²SCAN+rVV10": [-7.4, -8.4, -9.1], "rev-vdW-DF2": [-8.8, -9.6, -10.0], "optB88-vdW": [-5.6, -6.9, -7.8], "HSE06-D3(BJ)": [-7.3, -8.3, -9.0], "ωB97M-V": [-6.6, -7.7, -8.5], "spread": [3.2, 2.7, 2.2]}}, "reactions": [{"equation": "Mo(CO)₆ → Mo(CO)₅* + CO"}, {"equation": "Mo(CO)₆ → MoC₆O₆(NH₂)*, with what it took from the face in brackets", "note": "By r²SCAN+rVV10 at 250 °C its product mostly falls back, so its rate rests on the assumed further step, and would be higher if that is quicker.", "vibrations": "estimated", "over_its_transition_state_from_the_bound_molecule": {"log10_prefactor_per_second_at_250_C": 10.3, "log10_rate_constant_per_second": {"r²SCAN+rVV10": [-16.8, -11.7, -8.1], "rev-vdW-DF2": [-18.2, -12.8, -9.1], "optB88-vdW": [-18.6, -13.1, -9.3], "HSE06-D3(BJ)": [-18.5, -13.0, -9.2], "ωB97M-V": [-19.9, -14.1, -10.2], "spread": [3.1, 2.4, 2.1]}}, "log10_rate_per_site_per_second_if_it_were_the_only_reaction": {"r²SCAN+rVV10": [-24.3, -21.4, -20.4], "rev-vdW-DF2": [-27.2, -24.3, -22.8], "optB88-vdW": [-24.3, -21.4, -20.4], "HSE06-D3(BJ)": [-25.8, -22.1, -20.9], "ωB97M-V": [-26.5, -23.0, -21.6], "spread": [2.9, 2.9, 2.4]}}, {"equation": "[C₄H₇O₂]* + Mo(CO)₆ → [C₄H₇O₂]Mo(CO)₅* + CO, where the inhibitor's group is in square brackets", "vibrations": "calculated and estimated", "over_its_transition_state_from_the_bound_molecule": {"log10_prefactor_per_second_at_250_C": 12.3, "arrhenius_activation_energy_eV_at_250_C": {"r²SCAN+rVV10": 1.38, "rev-vdW-DF2": 1.42, "optB88-vdW": 1.29, "HSE06-D3(BJ)": 1.4, "ωB97M-V": 1.33}, "log10_rate_constant_per_second": {"r²SCAN+rVV10": [-4.1, -1.0, 1.1], "rev-vdW-DF2": [-4.7, -1.4, 0.8], "optB88-vdW": [-3.1, -0.2, 1.8], "HSE06-D3(BJ)": [-4.4, -1.2, 0.9], "ωB97M-V": [-3.6, -0.6, 1.5], "spread": [1.6, 1.2, 1.0]}}, "log10_reverse_rate_constant_per_second": {"r²SCAN+rVV10": [4.9, 6.4, 7.3], "rev-vdW-DF2": [5.5, 6.9, 7.8], "optB88-vdW": [5.3, 6.7, 7.6], "HSE06-D3(BJ)": [5.5, 6.8, 7.7], "ωB97M-V": [4.2, 5.8, 6.9], "spread": [1.3, 1.1, 0.9]}, "desorption_of_its_by_product": "at once", "log10_chance_that_a_colliding_molecule_reacts_before_it_leaves": {"r²SCAN+rVV10": [-15.8, -13.6, -12.1], "rev-vdW-DF2": [-17.7, -15.2, -13.4], "optB88-vdW": [-12.9, -11.3, -10.1], "HSE06-D3(BJ)": [-15.9, -13.7, -12.1], "ωB97M-V": [-14.4, -12.5, -11.1], "spread": [4.8, 3.9, 3.3]}, "log10_rate_per_site_per_second_if_it_were_the_only_reaction": {"r²SCAN+rVV10": [-11.6, -9.4, -7.9], "rev-vdW-DF2": [-13.5, -11.0, -9.3], "optB88-vdW": [-8.7, -7.1, -6.0], "HSE06-D3(BJ)": [-11.7, -9.5, -8.0], "ωB97M-V": [-10.2, -8.3, -7.0], "spread": [4.8, 3.9, 3.3]}}]}}, "on_the_layer_with_one_molecule_missing": {"the_layer_alone": {"room_above_the_roomiest_site_Å": 3.4, "gap_eV": {"r²SCAN+rVV10": 4.01, "HSE06-D3(BJ)": 4.99}, "band_edges_from_the_vacuum_eV": {"r²SCAN+rVV10": {"highest_filled": -5.32, "lowest_empty": -1.31}, "HSE06-D3(BJ)": {"highest_filled": -5.96, "lowest_empty": -0.97}}, "dipole_e_Å": -0.01}, "binding": {"value": {"quantity": "adsorption energy of the whole precursor, which is negative where it binds", "eV": {"r²SCAN+rVV10": -0.65, "HSE06-D3(BJ)": -0.66, "optB88-vdW": -0.82, "rev-vdW-DF2": -0.54, "ωB97M-V": -0.69}, "agreement": "The slab's 5 methods with dispersion agree on the sign, and span 0.28 eV, or 43% of r²SCAN+rVV10's value."}, "held_by": "no bond or hydrogen bond, going by distances", "shortest_distances_Å": {"its O to the face's H": 2.48}, "height_of_its_Mo_above_the_undisturbed_layer's_highest_heavy_atom_Å": 1.0, "bader_charge_of_the_bound_molecule_e": -0.03}, "reactions": [{"sort": "loss of its CO to the gas", "equation": "Mo(CO)₆ → Mo(CO)₅* + CO"}, {"sort": "a reaction in which the face's Si–N bond parts", "equation": "Mo(CO)₆ → MoC₆O₆(NH₂)*, with what it took from the face in brackets", "outcome": "DFT converged a saddle, which in the learned potential leads from the whole precursor to the products. On the way in between the inhibitors, the potential found no hump that lay above both its own top of the reaction and a level 1.1 eV under the gas.", "values": [{"quantity": "energy of the saddle, from the layer and the gas apart", "eV": {"r²SCAN+rVV10": 1.14, "HSE06-D3(BJ)": 1.21, "optB88-vdW": 1.05, "rev-vdW-DF2": 1.31, "ωB97M-V": 1.25}, "agreement": "The slab's 5 methods with dispersion agree on the sign, and span 0.26 eV, or 23% of r²SCAN+rVV10's value."}, {"quantity": "barrier, from the bound precursor to the saddle", "eV": {"r²SCAN+rVV10": 1.79, "HSE06-D3(BJ)": 1.87, "optB88-vdW": 1.87, "rev-vdW-DF2": 1.85, "ωB97M-V": 1.94}, "agreement": "The slab's 5 methods with dispersion span 0.15 eV, or 8% of r²SCAN+rVV10's value."}, {"quantity": "that top less the same reaction's on the clean face, each from its own reactants apart, in its own cell and at its own best site, which needn't be the same one", "eV": {"r²SCAN+rVV10": 0.15, "HSE06-D3(BJ)": 0.33, "optB88-vdW": 0.15, "rev-vdW-DF2": 0.28, "ωB97M-V": 0.08}, "agreement": "The slab's 5 methods with dispersion agree on the sign, and span 0.25 eV, or 167% of r²SCAN+rVV10's value."}, {"quantity": "reaction energy with all the products on the surface, from the layer and the gas apart", "eV": {"r²SCAN+rVV10": -0.4, "HSE06-D3(BJ)": -0.35, "optB88-vdW": -0.43, "rev-vdW-DF2": -0.13, "ωB97M-V": -0.21}, "agreement": "The slab's 5 methods with dispersion agree on the sign, and span 0.30 eV, or 75% of r²SCAN+rVV10's value."}], "states": [{"state": "the reaction's top", "energy_eV": 1.14, "lengths_Å": {"O150–Si59": 2.16, "C149–N72": 1.48, "Si59–N72": 1.96}, "height_of_its_Mo_above_the_undisturbed_layer's_highest_heavy_atom_Å": -1.1, "bonded_neighbours_Å": {"Si59": "N55 1.70, N50 1.71, N49 1.75, N72 1.96, O150 2.16, Si69 2.50", "N72": "H90 1.02, C149 1.48, Si69 1.87, Si59 1.96", "C149": "O150 1.25, N72 1.48, Mo146 2.24", "O150": "C149 1.25, Si59 2.16"}, "bader_charges_e": {"Si59": 3.17, "N72": -1.64, "C149": 0.92, "O150": -1.28}, "gap_eV": {"r²SCAN+rVV10": 3.19, "HSE06-D3(BJ)": 3.95}, "dipole_e_Å": -0.58}, {"state": "the products on the surface", "energy_eV": -0.4, "lengths_Å": {"O150–Si59": 1.7, "C149–N72": 1.33, "Si59–N72": 2.95}, "height_of_its_Mo_above_the_undisturbed_layer's_highest_heavy_atom_Å": -1.0, "bonded_neighbours_Å": {"Si59": "N55 1.68, N50 1.71, N49 1.71, O150 1.70", "N72": "H90 1.01, C149 1.33, Si69 1.78", "C149": "O150 1.33, N72 1.33, Mo146 2.29", "O150": "C149 1.33, Si59 1.70"}, "bader_charges_e": {"Si59": 3.23, "N72": -1.61, "C149": 1.03, "O150": -1.43}, "gap_eV": {"r²SCAN+rVV10": 3.17, "HSE06-D3(BJ)": 3.9}, "dipole_e_Å": -0.64}]}, {"sort": "an attack at a lone pair of the inhibitor's O", "equation": "[C₄H₇O₂]* + Mo(CO)₆ → [C₄H₇O₂]Mo(CO)₅* + CO", "outcome": "DFT converged a saddle, which in the learned potential leads from the whole precursor to the products. On the way in between the inhibitors, the potential found no hump that lay above both its own top of the reaction and a level 1.1 eV under the gas.", "values": [{"quantity": "energy of the saddle, from the layer and the gas apart", "eV": {"r²SCAN+rVV10": 0.77, "HSE06-D3(BJ)": 0.79, "optB88-vdW": 0.51, "rev-vdW-DF2": 0.89, "ωB97M-V": 0.65}, "agreement": "The slab's 5 methods with dispersion agree on the sign, and span 0.38 eV, or 49% of r²SCAN+rVV10's value."}, {"quantity": "barrier, from the bound precursor to the saddle", "eV": {"r²SCAN+rVV10": 1.42, "HSE06-D3(BJ)": 1.45, "optB88-vdW": 1.33, "rev-vdW-DF2": 1.43, "ωB97M-V": 1.34}, "agreement": "The slab's 5 methods with dispersion span 0.12 eV, or 8% of r²SCAN+rVV10's value."}, {"quantity": "reaction energy with all the products on the surface, from the layer and the gas apart", "eV": {"r²SCAN+rVV10": 0.36, "HSE06-D3(BJ)": 0.47, "optB88-vdW": 0.17, "rev-vdW-DF2": 0.58, "ωB97M-V": 0.21}, "agreement": "The slab's 5 methods with dispersion agree on the sign, and span 0.41 eV, or 114% of r²SCAN+rVV10's value."}, {"quantity": "reaction energy with its last product in the gas, from the layer and the gas apart", "eV": {"r²SCAN+rVV10": 0.48, "HSE06-D3(BJ)": 0.53, "optB88-vdW": 0.34, "rev-vdW-DF2": 0.63, "ωB97M-V": 0.33}, "agreement": "The slab's 5 methods with dispersion agree on the sign, and span 0.30 eV, or 62% of r²SCAN+rVV10's value."}], "states": [{"state": "the reaction's top", "energy_eV": 0.77, "lengths_Å": {"Mo146–O138": 2.79, "Mo146–C147": 2.98}, "height_of_its_Mo_above_the_undisturbed_layer's_highest_heavy_atom_Å": -0.3, "bonded_neighbours_Å": {"O138": "C136 1.22", "Mo146": "C157 1.93, C151 2.04, C153 2.05, C155 2.05, C149 2.05", "C147": "O148 1.13"}, "bader_charges_e": {"O138": -1.25, "Mo146": 1.46, "C147": 1.19}, "gap_eV": {"r²SCAN+rVV10": 2.6, "HSE06-D3(BJ)": 3.46}, "dipole_e_Å": -0.35}, {"state": "the products on the surface", "energy_eV": 0.36, "lengths_Å": {"Mo146–O138": 2.28, "Mo146–C147": 4.62}, "height_of_its_Mo_above_the_undisturbed_layer's_highest_heavy_atom_Å": -0.7, "bonded_neighbours_Å": {"O138": "C136 1.23, Mo146 2.28", "Mo146": "C157 1.95, C149 2.03, C151 2.03, C155 2.05, C153 2.05, O138 2.28", "C147": "O148 1.13"}, "bader_charges_e": {"O138": -1.27, "Mo146": 1.49, "C147": 1.2}, "gap_eV": {"r²SCAN+rVV10": 2.85, "HSE06-D3(BJ)": 3.59}, "dipole_e_Å": -0.47}, {"state": "the surface without what leaves", "energy_eV": 0.48, "lengths_Å": {"Mo146–O138": 2.29}, "height_of_its_Mo_above_the_undisturbed_layer's_highest_heavy_atom_Å": -0.8, "bonded_neighbours_Å": {"O138": "C136 1.23, Mo146 2.29", "Mo146": "C157 1.95, C151 2.03, C149 2.04, C155 2.04, C153 2.06, O138 2.29"}, "bader_charges_e": {"O138": -1.27, "Mo146": 1.49}, "gap_eV": {"r²SCAN+rVV10": 2.85, "HSE06-D3(BJ)": 3.59}, "dipole_e_Å": -0.46}], "positions_Å": {"the reaction's top": "C136 6.19 2.75 15.01; O138 6.37 1.66 15.53; Mo146 7.29 0.80 18.02; C147 4.63 0.11 16.87; O148 3.95 -0.63 16.35; C149 6.17 1.83 19.40; O150 5.59 2.34 20.25; C151 8.34 2.45 17.47; O152 9.06 3.32 17.24; C153 6.48 -0.90 18.84; O154 6.12 -1.83 19.40; C155 8.46 -0.35 16.80; O156 9.19 -1.02 16.23; C157 8.66 0.58 19.36; O158 9.50 0.45 20.14"}}], "rates": {"celsius": [150, 250, 350], "gas_pressure_Pa": 10, "log10_collisions_with_a_site_per_second": [4.2, 4.2, 4.1], "the_whole_molecule": {"vibrations": "estimated", "entropy_of_adsorption_J_per_mol_K_at_250_C_and_1_bar": -162, "desorption": {"log10_prefactor_per_second_at_250_C": 16.4, "arrhenius_activation_energy_eV_at_250_C": {"r²SCAN+rVV10": 0.53, "rev-vdW-DF2": 0.42, "optB88-vdW": 0.7, "HSE06-D3(BJ)": 0.55, "ωB97M-V": 0.58}, "log10_rate_constant_per_second": {"r²SCAN+rVV10": [10.0, 11.3, 12.1], "rev-vdW-DF2": [11.4, 12.3, 13.0], "optB88-vdW": [8.0, 9.6, 10.7], "HSE06-D3(BJ)": [9.9, 11.1, 12.0], "ωB97M-V": [9.5, 10.9, 11.8], "spread": [3.4, 2.7, 2.3]}}, "log10_share_of_sites_taken_if_it_did_not_react": {"r²SCAN+rVV10": [-5.8, -7.1, -8.0], "rev-vdW-DF2": [-7.2, -8.2, -8.9], "optB88-vdW": [-3.8, -5.5, -6.6], "HSE06-D3(BJ)": [-5.7, -7.0, -7.9], "ωB97M-V": [-5.3, -6.7, -7.6], "spread": [3.4, 2.7, 2.3]}}, "reactions": [{"equation": "Mo(CO)₆ → Mo(CO)₅* + CO"}, {"equation": "Mo(CO)₆ → MoC₆O₆(NH₂)*, with what it took from the face in brackets", "note": "By r²SCAN+rVV10 at 350 °C its product mostly falls back, so its rate rests on the assumed further step, and would be higher if that is quicker.", "vibrations": "estimated", "over_its_transition_state_from_the_bound_molecule": {"log10_prefactor_per_second_at_250_C": 10.8, "log10_rate_constant_per_second": {"r²SCAN+rVV10": [-10.4, -6.3, -3.6], "rev-vdW-DF2": [-11.1, -6.9, -4.0], "optB88-vdW": [-11.3, -7.1, -4.2], "HSE06-D3(BJ)": [-11.3, -7.1, -4.2], "ωB97M-V": [-12.1, -7.7, -4.7], "spread": [1.7, 1.4, 1.1]}}, "log10_rate_per_site_per_second_if_it_were_the_only_reaction": {"r²SCAN+rVV10": [-16.2, -13.5, -12.1], "rev-vdW-DF2": [-18.2, -15.1, -14.1], "optB88-vdW": [-15.1, -12.6, -11.7], "HSE06-D3(BJ)": [-17.0, -14.1, -12.5], "ωB97M-V": [-17.4, -14.5, -13.4], "spread": [3.1, 2.5, 2.4]}}, {"equation": "[C₄H₇O₂]* + Mo(CO)₆ → [C₄H₇O₂]Mo(CO)₅* + CO, where the inhibitor's group is in square brackets", "vibrations": "calculated and estimated", "over_its_transition_state_from_the_bound_molecule": {"log10_prefactor_per_second_at_250_C": 12.3, "arrhenius_activation_energy_eV_at_250_C": {"r²SCAN+rVV10": 1.4, "rev-vdW-DF2": 1.41, "optB88-vdW": 1.31, "HSE06-D3(BJ)": 1.43, "ωB97M-V": 1.32}, "log10_rate_constant_per_second": {"r²SCAN+rVV10": [-4.3, -1.1, 1.0], "rev-vdW-DF2": [-4.5, -1.3, 0.9], "optB88-vdW": [-3.3, -0.3, 1.7], "HSE06-D3(BJ)": [-4.7, -1.5, 0.8], "ωB97M-V": [-3.4, -0.4, 1.7], "spread": [1.4, 1.2, 0.9]}}, "log10_reverse_rate_constant_per_second": {"r²SCAN+rVV10": [8.6, 9.5, 10.1], "rev-vdW-DF2": [9.8, 10.5, 10.9], "optB88-vdW": [9.4, 10.2, 10.7], "HSE06-D3(BJ)": [9.7, 10.4, 10.9], "ωB97M-V": [8.3, 9.2, 9.9], "spread": [1.5, 1.3, 1.0]}, "desorption_of_its_by_product": "at once", "log10_chance_that_a_colliding_molecule_reacts_before_it_leaves": {"r²SCAN+rVV10": [-14.4, -12.4, -11.1], "rev-vdW-DF2": [-15.8, -13.6, -12.1], "optB88-vdW": [-11.3, -10.0, -9.0], "HSE06-D3(BJ)": [-14.6, -12.6, -11.2], "ωB97M-V": [-12.9, -11.2, -10.1], "spread": [4.5, 3.6, 3.1]}, "log10_rate_per_site_per_second_if_it_were_the_only_reaction": {"r²SCAN+rVV10": [-10.2, -8.3, -6.9], "rev-vdW-DF2": [-11.6, -9.5, -8.0], "optB88-vdW": [-7.1, -5.8, -4.9], "HSE06-D3(BJ)": [-10.4, -8.4, -7.1], "ωB97M-V": [-8.7, -7.1, -6.0], "spread": [4.5, 3.7, 3.1]}}]}}, "run_times": ["annealing of the layer with the learned potential PET-MAD and D3(BJ), 2 runs (145 to 155 atoms): 853 to 1,160 s each on 16 vCPUs (AMD EPYC, Intel Xeon).", "search for the precursor's poses on the layer with the learned potential PET-MAD and D3(BJ), 2 runs (158 to 168 atoms): 862 to 954 s each on 16 vCPUs (AMD EPYC).", "search for the precursor's reaction in the layer with the learned potential PET-MAD and D3(BJ), 6 runs (158 to 168 atoms): 2,955 to 5,788 s each on 16 vCPUs (AMD EPYC, Intel Xeon).", "r²SCAN+rVV10 relaxation of a molecule in the DFT code, with the learned potential PET-MAD choosing the steps, 2 runs (2 to 13 atoms): 14 to 85 s each on 8 vCPUs (AMD EPYC).", "r²SCAN+rVV10 single point of a molecule in the DFT code, with a search for lower electronic states, 2 runs (2 to 13 atoms): 18 to 46 s each on 8 vCPUs (AMD EPYC).", "r²SCAN+rVV10 relaxation, with the learned potential PET-MAD choosing the steps, 31 runs (145 to 168 atoms): 23 to 445 s each on 16 vCPUs (AMD EPYC, Intel Xeon).", "anneals by molecular dynamics, and relaxations with a learned potential, and not DFT, 10 runs (158 to 168 atoms): 125 to 301 s each on one shared H100.", "r²SCAN+rVV10 single point, with a search for lower electronic states, 21 runs (145 to 168 atoms): 51 to 538 s each on 16 vCPUs (AMD EPYC, Intel Xeon).", "r²SCAN+rVV10 search for a saddle in the DFT code, with the learned potential PET-MAD choosing the steps, 8 runs (158 to 168 atoms): 59 to 273 s each on 16 vCPUs (AMD EPYC, Intel Xeon).", "rev-vdW-DF2 single point, with a search for lower electronic states, 3 runs (145 to 168 atoms): 42 to 102 s each on 16 vCPUs (AMD EPYC, Intel Xeon).", "optB88-vdW single point, with a search for lower electronic states, 3 runs (145 to 168 atoms): 44 to 99 s each on 16 vCPUs (AMD EPYC, Intel Xeon).", "HSE06-D3(BJ) single point, with a search for lower electronic states, 3 runs (145 to 168 atoms): 186 to 369 s each on 16 vCPUs (AMD EPYC, Intel Xeon).", "ωB97M-V single point, with a search for lower electronic states, 3 runs (145 to 168 atoms): 481 to 1,212 s each on 16 vCPUs (AMD EPYC, Intel Xeon).", "rev-vdW-DF2 single point of a molecule in the DFT code, with a search for lower electronic states, 2 runs (2 to 13 atoms): 12 to 25 s each on 8 vCPUs (AMD EPYC).", "optB88-vdW single point of a molecule in the DFT code, with a search for lower electronic states, 2 runs (2 to 13 atoms): 10 to 25 s each on 8 vCPUs (AMD EPYC).", "HSE06-D3(BJ) single point of a molecule in the DFT code, with a search for lower electronic states (13 atoms): 9 s on one H200.", "ωB97M-V single point of a molecule in the DFT code, with a search for lower electronic states (13 atoms): 17 s on one H200.", "HSE06-D3(BJ) single point of a molecule in the DFT code, with a search for lower electronic states (2 atoms): 11 s on 8 vCPUs (AMD EPYC).", "ωB97M-V single point of a molecule in the DFT code, with a search for lower electronic states (2 atoms): 28 s on 8 vCPUs (AMD EPYC).", "rev-vdW-DF2 single points on 9 structures in the DFT code, with a search for lower electronic states, 2 runs (158 to 168 atoms): 508 to 576 s each on 16 vCPUs (AMD EPYC, Intel Xeon).", "optB88-vdW single points on 9 structures in the DFT code, with a search for lower electronic states, 2 runs (158 to 168 atoms): 473 to 915 s each on 16 vCPUs (AMD EPYC, Intel Xeon).", "HSE06-D3(BJ) single points on 9 structures in the DFT code, with a search for lower electronic states, 2 runs (158 to 168 atoms): 1,327 to 1,904 s each on 16 vCPUs (AMD EPYC).", "ωB97M-V single points on 9 structures in the DFT code, with a search for lower electronic states, 2 runs (158 to 168 atoms): 6,406 to 19,658 s each on 16 vCPUs (AMD EPYC, Intel Xeon).", "r²SCAN+rVV10 force constants by finite differences in the DFT code, 2 runs (158 to 168 atoms): 1,032 to 1,441 s each on 16 vCPUs (AMD EPYC, Intel Xeon).", "r²SCAN+rVV10 force constants by finite differences in the DFT code (13 atoms): 432 s on 8 vCPUs (AMD EPYC)."]}